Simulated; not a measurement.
{"formula": "Au2NbAl", "space_group": "P4/mmm", "property": "electric field gradients and quadrupole couplings", "method": {"name": "r²SCAN", "program": "dft", "known_error": "These runs use's own PAW data, which differ from the ground state's."}, "notes": ["The gradients are for atoms at rest. Vzz is the tensor's principal value of largest size. A coupling is the size of eQVzz/h, for the isotope's tabulated quadrupole moment Q (Stone, IAEA, INDC(NDS)-0833, 2021).", "Spin–orbit coupling is left out, which can move the gradients at and beside Au. In our tests it moved some heavy elements' by next to nothing, and Bi's in Bi₂Se₃ by over half."], "caution": "Some of these results are doubtful; see the notes after them.", "structure": {"cell": {"a": 3.008, "c": 7.368}, "sites": [["Au", "2g", 0, 0, 0.2716], ["Nb", "1c", 0.5, 0.5, 0], ["Al", "1d", 0.5, 0.5, 0.5]], "relaxed_in": "r²SCAN", "starting_structure": "a calculated one from the Alexandria database"}, "values": {"sites": {"Au": {"Vzz_1e21_V_per_m2": -2.92, "asymmetry": 0.0, "Vzz_axis": "along c", "isotope": "197Au", "quadrupole_coupling_size_MHz": 38.6, "highest_NQR_line_MHz": 19.3}, "Nb": {"Vzz_1e21_V_per_m2": 6.07, "asymmetry": 0.0, "isotope": "93Nb", "quadrupole_coupling_size_MHz": 46.9, "highest_NQR_line_MHz": 7.82}, "Al": {"Vzz_1e21_V_per_m2": -0.31, "asymmetry": 0.0, "isotope": "27Al", "quadrupole_coupling_size_MHz": 1.11, "highest_NQR_line_MHz": 0.333}}}, "ground_state": {"method": "r²SCAN", "program": "dft", "energy_above_hull_meV_per_atom": 63, "magnetic_order": "none"}, "notes_on_the_results": {"notes": ["By Löwdin's projections in the DFT code, Au's d orbitals hold 9.57 electrons, and dxy + dx²−y² − (dxz + dyz)/2 − dz² is +0.03, with z along the axis of Vzz. These counts move charge from anions to cations, so they compare only between sites with like neighbours, and to about 0.03 electron. A positive imbalance makes Vzz more positive, but uneven p orbitals, which aren't counted, often outweigh it.", "The gradient at Au is less sure than the known error says. Those of linear gold(I) were 11 to 38% too small, and those of square-planar gold(III) up to 1.9 mm/s off, most of all where the measured one is near zero.", "At Nb and Al, a coarser mesh of k-points may change the gradient by up to a quarter, or by 0.04 × 10²¹ V/m² where it is small."]}, "run_times": {"this_property": ["r²SCAN single point with electric field gradients (4 atoms, 14,872 k-points): 72 s on 4 vCPUs (Intel Xeon).", "r²SCAN single point with electric field gradients on a coarser k-mesh as a check (4 atoms, 5,776 k-points): 39 s on 4 vCPUs (Intel Xeon).", "r²SCAN single point (4 atoms, 3,072 k-points): 17 s on 4 vCPUs (AMD EPYC).", "Together these used 8.5 vCPU-minutes."]}}